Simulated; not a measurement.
{"formula": "SrZn2As2", "space_group": "P-3m1", "property": "point defect", "of": {"defect": "As vacancy"}, "method": {"name": "DD-RSH-CAM supercell at one k-point, with the atoms held where r²SCAN left them after a search in PBEsol, and corrected for its size", "program": "VASP 6.6.1, with our DFT code for the band gap and the permittivities, and pydefect 0.10.1 for the correction", "known_error": "Seven anion vacancies' levels were 0.2 eV from measured ones on average."}, "notes": ["Charges from +3 to −3 were calculated, in a supercell of 50 atoms whose images lie 10.3 Å apart. There, at one mean-value k-point, away from Γ, VASP relaxed 23 defect structures with PBEsol, and then, with r²SCAN, the best at each charge that the defect held. A relaxation stops, often at its first step in the second functional, once it is predicted to gain under 4 meV more in the first or 8 meV in the second, and that gain is counted. One that runs out of steps may have up to 50 meV left. The size correction (after Kumagai and Oba) uses a static permittivity of 17 to 20 by axis."], "caution": "Some of these results are doubtful; see the notes after them.", "structure": {"cell": {"a": 4.214, "c": 7.271}, "sites": [["Sr", "1a", 0, 0, 0], ["Zn", "2d", "1/3", "2/3", 0.3713], ["As", "2d", "1/3", "2/3", 0.7278]], "relaxed_in": "r²SCAN", "starting_structure": "a calculated one from the Materials Project"}, "values": {"host_band_gap_eV": 1.32, "stable_charges": [1, -2], "further_charges_may_be_stable": true, "transition_levels": [{"charges": "+1/-2", "above_valence_band_eV": 1.15, "below_conduction_band_eV": 0.17}]}, "ground_state": {"method": "r²SCAN", "program": "our DFT code", "energy_above_hull_meV_per_atom": 0, "magnetic_order": "none"}, "notes_on_the_results": {"notes": ["VASP then ran DD-RSH-CAM on six of the defect's structures and on the perfect cell, with the atoms held. Those are the states that were stable in r²SCAN or might become so, and the hybrid hasn't tested any other charge. The valence-band top is the perfect cell's highest level, moved by r²SCAN's step from its k-point to the true top, and the gap of 1.3 eV is DD-RSH-CAM's by our DFT code. DD-RSH-CAM's share of exact exchange falls from 100% at short range to 9% at long range, which is the inverse of the crystal's electronic permittivity, and is half way between at 0.4 Å.", "As the Fermi level rises through the gap, the defect's charge goes from +1 to −2. (+1/−2) lies 1.15 eV above the valence-band top and 0.17 eV below the conduction-band bottom. It takes more than one electron at once (negative U), and there the charge 0 lies 0.01 eV higher and −1 lies 0.15 eV higher.", "Counting from the valence-band top, the study from r²SCAN's energies, in HSE06's gap of 1.1 eV, has (+1/−1) at 0.83 eV; (−1/−2) at 0.84 eV. That puts (+1/−1) 0.31 eV and (−1/−2) 0.31 eV below HSE06's conduction-band bottom.", "At a charge of +1, its 4 nearest Zn (at first 2.54 to 2.59 Å away) move by up to 0.1 Å outwards and 0.6 Å inwards. At a charge of −2, with one unpaired electron and 46% of the atoms' spin on two Zn, one Zn atom nearby moves 2.5 Å, into the empty site, and then has 3 Zn at 2.42 to 2.54 Å and 3 Sr at 3.17 to 3.22 Å.", "That near the conduction-band bottom, and at so high a charge, (+1/−2) may not lie in the gap at all, given the error of the correction for the cell's size.", "At a charge of −2 it has in effect become Zn on As's site beside a vacancy of Zn. No barrier to that change was calculated, so a plain vacancy may persist, with other levels. Only the nearest neighbours are listed, so longer bonds may be left out.", "The remaining notes are on the crystal's structure and ground state.", "Learned potentials relaxed some other structures of this formula and put them higher, and DFT didn't calculate them, so one may still be lower.", "At its size, the gap in r²SCAN is typically 20 to 40% too narrow, by our tests, and can be under half the real one."]}, "run_times": {"this_property": ["Our DFT code, r²SCAN DFPT permittivity and Born charges with their ground state (5 atoms, 375 k-points, further k-points of its own for the field's response): 34 s on 16 vCPUs (AMD EPYC).", "Our DFT code, RPA@r²SCAN dielectric matrix at one q-point with its ground state (5 atoms, 9 k-points, 1,004 empty bands, 150 eV screening cutoff): 9 s on 16 vCPUs (Intel Xeon).", "Our DFT code, DD-RSH-CAM single point (5 atoms, 196 k-points): 31 s on 16 vCPUs (Intel Xeon).", "Our DFT code, DD-RSH-CAM's screened stand-in single point with band energies (5 atoms, 196 k-points, bands at 2 k-points): 36 s on 16 vCPUs (Intel Xeon).", "Our DFT code, r²SCAN single point (5 atoms, 144 k-points): 5 s on 4 vCPUs (Intel Xeon 6975P-C).", "Our DFT code, HSE06 single point with band energies (5 atoms, 196 k-points, bands at 2 k-points): 94 s on 16 vCPUs (AMD EPYC 7R43).", "Our DFT code, r²SCAN single point with band energies (5 atoms, 196 k-points, bands at 4 k-points): 3 s on 4 vCPUs (Intel Xeon 6975P-C).", "Our DFT code, r²SCAN DFPT Γ-point phonons, permittivity and Born charges with their ground state (5 atoms, 375 k-points, further k-points of its own for the field's response): 43 s on 16 vCPUs (AMD EPYC).", "pydefect, finite-size charge corrections, 31 runs: 2 to 4 s each on 4 vCPUs, summing to 1.7 min.", "Its runs, timed or not, include those on the perfect crystal, and the semilocal search for the defect's structures."]}}